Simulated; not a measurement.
{"formula": "Sn", "space_group": "Fd-3m", "property": "the elastic constants, and the bulk, shear and Young's moduli", "method": {"name": "small strains, starting from the crystal as relaxed in r²SCAN+D4", "program": "our DFT code", "run_in": "r²SCAN+D4", "as_run": ["Our DFT code strained the relaxed crystal, in r²SCAN+D4."], "in_general": "The cell is strained slightly along each independent direction, its atoms are relaxed, and the elastic constants are read from the stresses, in the ground state's own method and magnetic order. The moduli are Hill's means for a dense polycrystal at 0 K. They say how a perfect crystal gives at first, and nothing of when it yields or breaks. Our DFT code, VASP or ABINIT gives the forces and stresses, and our own scripts fit the constants to them. Outside our DFT code they also relax the atoms, and they correct VASP's stress for its cutoff."}, "notes": ["Our DFT code strained the relaxed crystal, in r²SCAN+D4."], "values": {"bulk_modulus_in_GPa": 44, "shear_modulus_in_GPa": 26, "Young's_modulus_in_GPa": 65}, "structure": {"origin_choice": 2, "cell": {"a": 6.543}, "sites": [["Sn", "8a", 0.125, 0.125, 0.125]], "relaxed_in": "r²SCAN+D4", "starting_structure": "a measured one from the Crystallography Open Database"}, "notes_on_the_results": {"notes": ["Elastic constants in GPa (atoms relaxed under strains of about 2%): C₁₁ = 68.2, C₁₂ = 32.2, C₄₄ = 33.3.", "A polycrystal, by Hill's mean: bulk modulus 44.2 GPa, shear modulus 26.0 GPa, Young's modulus 65.3 GPa, Poisson's ratio 0.25.", "A scan of these strained cells with the program dftd4 found no sharp step in D4."]}, "run_times": {"this_calculation": ["Our DFT code, r²SCAN+D4 relaxation in a fixed cell for the elastic constants, 2 runs (2 atoms, 18×18×18 k-mesh, 4 steps): 22 to 27 s each on 16 vCPUs (Intel Xeon).", "Our DFT code, r²SCAN+D4 relaxation in a fixed cell for the elastic constants (2 atoms, 18×18×18 k-mesh, 1 step): 5 s on 4 vCPUs (AMD EPYC).", "dftd4, D4 dispersion coefficients under strain (2 atoms): 2 s on 4 vCPUs (AMD EPYC).", "Together these used 14 vCPU-minutes."]}}